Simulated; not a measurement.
{"formula": "Pd2Si", "space_group": "Pnma", "property": "surface energy and work function", "of": {"face": "(0 0 1)", "termination": "Pd, with Si at 0.25 Å beneath it as cut"}, "method": {"name": "r²SCAN on a slab", "program": "dft", "known_error": "In our r²SCAN tests, work functions were 0.2 eV too low on average and up to 0.7 (37 faces of 16 crystals), and five elements' mean surface energies within 21% of measurement; compounds' are untested."}, "notes": ["The surface stress is rough: in our test on one face of a metal, it went from 0.8 to 1.9 N/m with the mesh and the thickness.", "The cut breaks 25.7 Pd–Pd (2.91 to 3.09 Å) and 25.7 Pd–Si (2.34 to 2.81 Å) bonds per nm², for the two new faces together.", "The slab is bare and stoichiometric. A learned potential (PET-OMat) chose its cut and starting positions, from which r²SCAN relaxed it. A reconstruction may have been missed, and no other thickness was tried."], "structure": {"cell": {"a": 6.299, "b": 3.708, "c": 7.296}, "sites": [["Pd", "4c", 0.0294, 0.25, 0.1582], ["Pd", "4c", 0.1396, 0.25, 0.5707], ["Si", "4c", 0.2516, 0.25, 0.8767]], "relaxed_in": "r²SCAN", "starting_structure": "a calculated one from the Alexandria database", "slab": {"atoms": 24, "thickness_A": 14.6, "surface_cell": {"a": 3.71, "b": 6.3, "gamma": 90.0}}}, "values": {"surface_energy_J_per_m2": 1.46, "work_function_eV": 4.54, "tensile_surface_stress_averaged_over_directions_N_per_m": 1.4, "outer_atoms_move_out_from_slab_middle_A": {"Pd": -0.14}}, "measured": ["Measured on Pd2Si (P-62m): work function 5.1 eV.", "Measured on Pd2Si (P-62m): work function 5.1 eV (approximate mid-value of reported values)."], "ground_state": {"method": "r²SCAN", "program": "dft", "energy_above_hull_meV_per_atom": 0, "magnetic_order": "none"}, "run_times": {"this_property": ["The learned potential PET-OMat, first guess at the structure, which DFT may not use (12 atoms): 9 s on 4 vCPUs (AMD EPYC).", "The learned potential PET-OMat, screening and relaxations of candidate slabs, 3 runs (at most 112 atoms): from 49 s (1 face) to 5.2 min (13 faces) on 16 vCPUs (AMD EPYC), summing to 7.0 min.", "r²SCAN relaxation in a fixed cell, 3 runs (cell with vacuum, 5 steps): from 26 s (24 atoms, 50 k-points) to 78 s (60 atoms, 20 k-points) on 16 vCPUs (AMD EPYC), summing to 2.6 min.", "r²SCAN single point, 6 runs: from 16 s (12 atoms, 1,215 k-points) to 1.8 min (60 atoms, 48 k-points, cell with vacuum) on 16 vCPUs (AMD EPYC), summing to 4.3 min.", "Together these used 3.7 vCPU-hours.", "These runs were for 3 cuts of its faces together."]}}